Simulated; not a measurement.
{"material": "amorphous Ge₁₉Se₅₅Te₂₆", "nominal_atomic_percent": {"Ge": 19.0, "Se": 55.0, "Te": 26.0}, "how_its_cells_were_made": "A learned potential (a NEP) cooled 6 melts of about 100 atoms (starting temperature 1200 K) at 0.7 K/ps, under 0.3 GPa, and another, PET-MAD, annealed them. VASP, in r²SCAN+rVV10 without spin, then relaxed each glass's atoms and volume at 0 K. The melts were cooled under a load, which was chosen to bring six trial glasses near their measured densities. So fast a quench leaves more disorder than a real glass has, and the composition may really crystallise or unmix.", "cells": 6, "density": {"method": "The volume that VASP's r²SCAN+rVV10 gave after the learned potential's quench.", "known_error": "It was about 4% under the measured density in 32 chalcogenide glasses and films.", "g_per_cm3": 4.66}, "thermal_conductivity": {"method": "Calculated by the harmonic theory of Allen and Feldman, in r²SCAN+rVV10 without spin, by our plane-wave PAW DFT code. That relaxed each cell's atoms again at its volume, to 0.003 eV/Å, and found its force constants by perturbation theory, at 300 eV and Γ. They were interpolated to 4×4×4 wavevectors, with the long-ranged forces of the Born charges. Those forces are left out in cells 3, 4, 5 and 6, where the filled and empty levels at that k-point, which may be a defect's, lie within 0.5 eV, and the levels there are smeared by 0.05 eV. A mode's diffusivity sums its couplings to the others by the heat flux, and we gave that sum's delta function a Gaussian's standard deviation of 0.33 to 0.34 meV, which is four spacings of the lower half of the modes. The modes have Bose–Einstein statistics, and the structure is frozen at every temperature. Anharmonicity, the long free paths of sound waves, any electrons' heat and a film's interfaces are left out.", "known_error": "It usually reads low, and it failed its check on changes. For about 35 chalcogenide glasses and films at room temperature, it gave a median of about 0.75 of the measured value, and 0.6 to 1.15 for eight in ten. Most bulk selenides read about 0.7, as did Ge₂Sb₂Te₅, the best-measured film, while one laboratory's films and two Te-rich glasses mostly read high. It followed the changes among bulk Ge–Ga–Se glasses, but among like tellurides it did worse than assuming none. Other temperatures are unchecked, and many such glasses soften or crystallise below 600 K.", "numerical_tests": "In tests on about ten chalcogenide cells, another k-point moved the value at 300 K by up to 4%, and the recommended 500 eV by about 1% at most. Leaving out the Born charges' forces lowered it by 2 to 6%. VASP's force constants, with our own sum, gave 7% more in one cell. Twice the atoms moved GeSe₂'s by −1 ± 3%.", "cautions": ["Some of these results are doubtful; see the notes after them."], "at_300_k_w_per_m_k": 0.127, "its_standard_error_over_the_cells": 0.003, "by_cell_at_300_k_w_per_m_k": {"1": 0.125, "2": 0.127, "3": 0.117, "4": 0.127, "5": 0.133, "6": 0.136}, "thermal_diffusivity_at_300_k_mm2_per_s": 0.104, "by_temperature_w_per_m_k": {"100 K": 0.118, "150 K": 0.124, "200 K": 0.126, "250 K": 0.127, "300 K": 0.127, "400 K": 0.128, "500 K": 0.128, "600 K": 0.129}, "notes_on_the_results": {"cautions": ["In cells 3 and 5, some interpolated modes away from Γ are imaginary, and are left out."]}}, "minimum_thermal_conductivity": {"method": "Cahill and Pohl's formula, for comparison, with the speeds of sound from Voigt's averages of VASP's r²SCAN+rVV10 elastic constants. For those a learned potential proposed how the ions follow a strain.", "known_error": "It reads high. For about 35 chalcogenides, the value at 300 K was a median 1.3 times the measured one, and 1.1 to 2.1 for eight in ten. Such cells' Young's moduli average about 14% under the measured ones, so the speeds are probably a little low.", "longitudinal_and_transverse_speeds_km_per_s": [2.14, 1.18], "at_300_k_w_per_m_k": 0.24, "at_high_temperature_w_per_m_k": 0.25}, "thermodynamics": {"method": "Our harmonic sums over the same r²SCAN+rVV10 modes of our DFT code, at constant volume.", "known_error": "They weren't checked against measurements. They leave out anharmonicity, expansion, the glass transition and the configurational entropy.", "heat_capacity_j_per_g_k": {"100 K": 0.2, "150 K": 0.233, "200 K": 0.249, "250 K": 0.258, "300 K": 0.263, "400 K": 0.268, "500 K": 0.271, "600 K": 0.272}, "vibrational_entropy_at_300_k_j_per_k_and_mole_of_atoms": 43.8, "zero_point_energy_mev_per_atom": 24.7}, "vibrations": {"method": "Our sums over the same harmonic r²SCAN+rVV10 modes and Allen–Feldman diffusivities of our DFT code, with the cells pooled. A participation ratio is 1 where all atoms share a mode's energy equally.", "known_error": "They weren't checked against measurements. In four cells of various glasses, VASP's wavenumbers agreed within about 5 cm⁻¹ (root mean square). So small a cell describes the lowest band poorly, and overstates a localised mode's participation ratio.", "columns": ["per cent of the modes", "their mean diffusivity in mm²/s", "per cent of the conductivity at 300 K", "their mean participation ratio at Γ", "per cent of the infrared intensity at Γ, by the Born charges of cells 1 and 2"], "by_wavenumber_per_cm": {"0 to 20": [3.6, 0.404, 14.8, 0.39, 0.4], "20 to 40": [10.7, 0.255, 27.5, 0.43, 1.8], "40 to 60": [11.9, 0.18, 21.5, 0.44, 2.2], "60 to 80": [12.2, 0.132, 16.1, 0.42, 5.1], "80 to 100": [10.8, 0.093, 10.0, 0.39, 5.6], "100 to 120": [7.2, 0.054, 3.9, 0.29, 4.4], "120 to 140": [3.9, 0.034, 1.3, 0.2, 4.4], "140 to 160": [2.6, 0.013, 0.3, 0.08, 4.6], "160 to 180": [3.7, 0.009, 0.3, 0.08, 4.2], "180 to 200": [5.6, 0.013, 0.7, 0.1, 4.1], "200 to 220": [5.6, 0.012, 0.7, 0.09, 6.3], "220 to 240": [4.3, 0.005, 0.2, 0.05, 5.9], "240 to 260": [4.8, 0.019, 0.8, 0.11, 22.2], "260 to 280": [5.5, 0.021, 1.0, 0.12, 13.3], "280 to 300": [4.4, 0.019, 0.7, 0.11, 9.5], "300 to 320": [3.0, 0.012, 0.3, 0.09, 6.0], "320 to 340": [0.2, 0.001, 0.0, 0.05, 0.1]}}, "run_times": ["r²SCAN+rVV10 relaxation, perturbation theory with a field and Allen–Feldman sums in our DFT code, 2 runs (100 atoms): 1,091 to 1,123 s each on 16 vCPUs (AMD EPYC).", "r²SCAN+rVV10 relaxation, perturbation theory and Allen–Feldman sums in our DFT code, 4 runs (100 atoms): 1,158 to 2,571 s each on 16 vCPUs (AMD EPYC)."]}